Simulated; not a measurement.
{"formula": "Sr3Ga3SbSi2O14", "space_group": "P321", "property": "lattice thermal conductivity", "of": {"temperature_K": 300}, "method": {"name": "the phonons' Boltzmann equation with three-phonon, four-phonon and isotope scattering, and wave-like tunnelling between branches, on forces from r²SCAN", "program": "The DFT code, phono3py 4.13 and FourPhonon 1.3, with our own scripts for the force constants", "known_error": "In our test of r²SCAN near 300 K on 44 crystals that are bonded in three dimensions, it lay typically 13% above single crystals' measured values and 50% above polycrystals', and one in ten was off by a factor of 2."}, "notes": ["The crystal is taken as perfectly ordered, and any mixing of its elements on one kind of site, as in a solid solution, would usually lower the conductivity, and greatly if their masses differ widely.", "The conductivity is a mean over directions, for the perfect lattice as it is at 0 K, whether or not that survives to this temperature.", "The force constants were fitted to the forces in 62 randomly displaced supercells, with Born charges found by perturbation theory with r²SCAN.", "The strongest bonds set the cubic forces' share, which says little of a loosely held atom.", "The carriers' medians are weighted by the heat that each mode carries, and that of the free path needn't be the product of the other two. These medians follow whichever modes still carry the heat, so more scattering can raise them.", "Branches are counted from the lowest at each wavevector.", "The phonons' mesh has 225 wavevectors, and a listed mode's share of the heat is that of all its equivalent wavevectors together. The modes nearest Γ also stand for the longer waves that the mesh misses, so their shares, and those of the lowest frequencies, depend on the mesh. The four-phonon rates are sampled at random, so the lifetime and share of a mode that is scattered mostly that way can be far off.", "Tunnelling between branches is in the conductivity, and is left out of the shares of the heat and of the medians.", "The grains' walls are taken to scatter every phonon. The values by axis within one grain have the bulk crystal's tunnelling.", "An element's sites are numbered in the order in which the structure lists them.", "Wavevectors q are in the reciprocal axes of the conventional cell.", "The values leave out spin–orbit coupling.", "The remaining notes are on the crystal's structure and ground state.", "The gap in r²SCAN is typically 20 to 30% too narrow, by our tests."], "values": {"conductivity_W_per_m_K": 2.0, "conductivity_by_axis_W_per_m_K": {"a": 1.6, "b": 1.6, "c": 2.7}, "isotopically_pure_conductivity_W_per_m_K": 2.0, "conductivity_in_100_nm_grains_W_per_m_K": 1.7, "conductivity_by_axis_within_one_100_nm_grain_W_per_m_K": {"a": 1.4, "b": 1.4, "c": 2.4}, "frequency_below_which_heat_is_carried_in_100_nm_grains_cm-1": {"50%": 68, "90%": 271}, "percent_of_heat_by_the_lowest_three_branches_in_100_nm_grains": 57, "lattice_thermal_diffusivity_mm2_per_s": 0.86, "isochoric_heat_capacity_MJ_per_m3_K": 2.28, "heat_carriers": {"median_free_path_nm": 11, "median_speed_km_per_s": 2.5, "median_lifetime_ps": 4.1, "percent_of_heat_capacity_that_carries_half_the_heat": 1.0}, "frequency_below_which_heat_is_carried_cm-1": {"50%": 56, "90%": 254}, "percent_of_heat_by_frequency_cm-1": {"0 to 50": 38, "50 to 100": 33, "100 to 150": 8, "150 to 200": 6, "200 to 250": 4, "250 to 300": 3, "300 to 350": 2, "350 to 400": 0, "over 400": 5}, "percent_of_heat_by_branch": {"1": 25, "2": 32, "3": 6, "4": 5, "5": 3, "6": 1, "7 to 69": 28}, "modes_that_carry_the_most_heat": [{"branch": 2, "at": "q = (1/5, 0, 0)", "equivalent_wavevectors": 6, "frequency_cm-1": 31, "speed_km_per_s": 3.1, "lifetime_ps": 15, "percent_of_heat": 6.8}, {"branch": 1, "at": "q = (1/5, 0, 0)", "equivalent_wavevectors": 6, "frequency_cm-1": 28, "speed_km_per_s": 2.9, "lifetime_ps": 16, "percent_of_heat": 6.5}, {"branch": 1, "at": "q = (0, 1/5, 1/9)", "equivalent_wavevectors": 6, "frequency_cm-1": 35, "speed_km_per_s": 2.9, "lifetime_ps": 13, "percent_of_heat": 4.0}, {"branch": 2, "at": "q = (1/5, 0, 1/9)", "equivalent_wavevectors": 6, "frequency_cm-1": 39, "speed_km_per_s": 3.1, "lifetime_ps": 11, "percent_of_heat": 3.9}, {"branch": 2, "at": "q = (1/5, 1/5, 1/9)", "equivalent_wavevectors": 12, "frequency_cm-1": 56, "speed_km_per_s": 2.8, "lifetime_ps": 7.5, "percent_of_heat": 3.6}, {"branch": 2, "at": "q = (0, 1/5, 1/9)", "equivalent_wavevectors": 6, "frequency_cm-1": 37, "speed_km_per_s": 2.8, "lifetime_ps": 12, "percent_of_heat": 3.4}, {"branch": 2, "at": "q = (0, 0, 1/9)", "equivalent_wavevectors": 2, "frequency_cm-1": 26, "speed_km_per_s": 3.3, "lifetime_ps": 24, "percent_of_heat": 3.3}, {"branch": 1, "at": "q = (0, 0, 1/9)", "equivalent_wavevectors": 2, "frequency_cm-1": 24, "speed_km_per_s": 3.4, "lifetime_ps": 22, "percent_of_heat": 3.2}], "heat_capacity_weighted_anharmonic_linewidth_percent_of_frequency": 2.6, "cubic_forces_at_classical_thermal_displacements_percent_of_harmonic": 15, "four_phonon_percent_of_heat_carrying_phonons_scattering": 16, "tunnelling_percent_of_conductivity": 24}, "structure": {"cell": {"a": 8.286, "c": 5.091}, "sites": [["Sr", "3e", 0.4324, 0, 0], ["Ga", "3f", 0.7493, 0, 0.5], ["Sb", "1a", 0, 0, 0], ["Si", "2d", "1/3", "2/3", 0.4674], ["O", "2d", "1/3", "2/3", 0.7812], ["O", "6g", 0.094, 0.2223, 0.7711], ["O", "6g", 0.1681, 0.6952, 0.3348]], "relaxed_in": "r²SCAN", "starting_structure": "a calculated one from the Materials Cloud three-dimensional crystals database, as copied in the data set Massive Atomic Diversity"}, "ground_state": {"method": "r²SCAN", "program": "dft", "energy_above_hull_meV_per_atom": 0, "magnetic_order": "none"}, "notes_on_the_results": {"notes": ["The conductivity would be 22% higher without four-phonon scattering, and unchanged in the relaxation-time approximation.", "Our own correction for the longest sound waves, which phono3py's mesh samples poorly, gives 12% of the conductivity.", "Tunnelling isn't calculated again for the mean values without four-phonon scattering, with one isotope of each element and in grains, but is held at 0.47 W/(m K).", "By the fitted force constants, the lowest optical mode at Γ is 58 cm⁻¹, with 70% of its kinetic energy on O (65% on O3) and 22% on Sr; and the lowest mode of the waves that double the cell, at M, is 59 cm⁻¹, moving the atoms mostly along c, with 36% of its kinetic energy on O (27% on O2), 27% on Sb, 22% on Ga and 14% on Sr.", "A separate calculation of its harmonic spectrum, by frozen waves, found no imaginary mode at its own wavevectors."]}, "run_times": {"this_property": ["Drawing of randomly displaced supercells: 2 s on 4 vCPUs (AMD EPYC).", "r²SCAN single point, 56 runs: from 10 s (92 atoms, 3 k-points) to 34 s (115 atoms, 2×2×2 k-mesh) on 16 vCPUs (AMD EPYC), summing to 15 min.", "r²SCAN single point, 10 runs: from 21 s to 26 s (both of those: 69 atoms, 4 k-points) on 4 vCPUs (AMD EPYC), summing to 4.0 min.", "r²SCAN DFPT permittivity and Born charges with their ground state (23 atoms, 36 k-points, further k-points of its own for the field's response): 16 s on 16 vCPUs (AMD EPYC).", "phono3py and FourPhonon, phonon Boltzmann transport with three-phonon scattering and randomly sampled four-phonon processes, after a fit of force constants to given forces (23 atoms, 225 three-phonon q-points): 4.8 min on 16 vCPUs (AMD EPYC).", "Together these used 5.5 vCPU-hours."]}}